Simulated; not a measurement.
{"formula": "BaNi2Sn2O7", "space_group": "I4/mmm", "property": "magnetic ground state among collinear orders", "method": {"name": "r²SCAN+U (U = 2.4 eV on Ni)", "program": "dft", "known_error": "On oxides and halides with a U in our tests, it told rightly whether a magnet has a net moment or is an antiferromagnet in 158 of 184, missed measured ordered moments by 0.3 μB on average, and gave an order to 10 of 11 that really have none. Its competing phases and elements may have used one too. Put on one zero, their energies agreed within 0.13 meV per atom in nine of ten, but about one magnetic run in fifty ended in another state."}, "notes": ["The moments are spins alone, and a site's is that within a sphere whose radius is about 0.4 of its atom's shortest bond.", "A label such as O3 counts that element's sites, in the structure's order.", "The values with spin–orbit coupling rest on a further run, with no atom moved and the spins started along c. All the others leave it out.", "In our tests on oxides of divalent Mn or Ni, the gap in r²SCAN with a U was mostly too narrow, by up to 1.8 eV."], "caution": "Some of these results are doubtful; see the notes after them.", "values": {"magnetic_order": "antiferromagnetic", "kind_of_order_is_decided_in_this_method": true, "net_moment_μB_per_formula_unit": 0.0, "site_moments_μB": {"Ni": [1.68, -1.68], "O3": [0.04, -0.04]}, "with_spin_orbit": {"sizes_of_spin_moments_μB": {"Ni": 1.68}}, "without_it_on_the_same_k_points": {"sizes_of_spin_moments_μB": {"Ni": 1.68}}, "list_of_orders": [{"order": "the ground state's order (spins opposed in half of the Ni–Ni pairs at 2.94 Å, all at 4.15 Å and none at 8.51 Å)", "energy_meV_per_magnetic_atom": -57}, {"order": "spins opposed in half of the Ni–Ni pairs at 2.94 Å, all at 4.15 Å and all at 8.51 Å", "energy_meV_per_magnetic_atom": -57}, {"order": "spins opposed in half of the Ni–Ni pairs at 2.94 Å, half at 4.15 Å and half at 8.51 Å", "energy_meV_per_magnetic_atom": -28}, {"order": "spins opposed in none of the Ni–Ni pairs at 2.94 Å, none at 4.15 Å and all at 8.51 Å", "energy_meV_per_magnetic_atom": -0.1}, {"order": "parallel spins", "energy_meV_per_magnetic_atom": 0}]}, "structure": {"cell": {"a": 4.152, "c": 16.966}, "sites": [["Ba", "2a", 0, 0, 0], ["Ni", "4d", 0, 0.5, 0.25], ["Sn", "4e", 0, 0, 0.3809], ["O", "2b", 0, 0, 0.5], ["O", "4e", 0, 0, 0.2607], ["O", "8g", 0, 0.5, 0.1235]], "relaxed_in": "r²SCAN+U (U = 2.4 eV on Ni)", "starting_structure": "a calculated one from the Alexandria database"}, "ground_state": {"method": "r²SCAN+U", "program": "dft", "energy_above_hull_meV_per_atom": 49}, "notes_on_the_results": {"notes": ["By their coarse meshes of k-points, the list's energies can be several meV off.", "Spins are opposed in half of the Ni–Ni pairs at 2.94 Å and in all at 4.15 Å. The spins form alternating (110) layers, 2.9 Å apart. The pairs that O bridges at over 140° are Ni–O–Ni at 4.15 Å (170°), all opposed.", "This is the lowest state found from eight collinear starts. The list's distances and energies, per Ni, are from rougher runs with fewer k-points, on the structure relaxed from parallel spins. With the two compared states relaxed and with the full k-points, this state lies 59 meV per Ni below parallel spins. The list leaves out further states, from +6.4 up."]}}